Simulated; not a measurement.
{"formula": "GeS", "space_group": "Pnma", "property": "electronic permittivity and Born charges", "method": {"name": "HSE06 perturbation theory, with the ions held, on the structure from r²SCAN+rVV10", "program": "dft", "known_error": "In our tests of HSE06 on 19 crystals without moments, the electronic permittivity was typically 2% from the measured one, and at worst 35% too low."}, "notes": ["The structure's stability wasn't tested in HSE06.", "The remaining notes are on the crystal's structure and ground state.", "The gap in r²SCAN+rVV10 is typically 20 to 30% too narrow, by our tests."], "caution": "Some of these results are doubtful; see the notes after them.", "structure": {"cell": {"a": 10.574, "b": 3.604, "c": 4.424}, "sites": [["Ge", "4c", 0.1244, 0.25, 0.1302], ["S", "4c", 0.3476, 0.25, 0.9902]], "relaxed_in": "r²SCAN+rVV10", "starting_structure": "a measured one from the Crystallography Open Database"}, "values": {"electronic_permittivity": null, "refractive_index": null, "principal_refractive_indices": null, "birefringence": null, "reflectance_below_the_gap": null, "electronic_polarisability_Å3_per_formula_unit": null, "electronic_permittivity_tensor": null, "born_charges_e": null}, "measured": ["The measured electronic permittivity is 14.8, along c, on a bulk crystal (quoted by Jadczak et al., The Journal of Physical Chemistry Letters, 2023). In this crystal's measurements the axes have been renamed where needed, so that a, b and c should be those of about 10.47, 3.64 and 4.30 Å. The papers and the calculated cell may name them otherwise."], "ground_state": {"method": "r²SCAN+rVV10", "program": "dft", "energy_above_hull_meV_per_atom": 20, "magnetic_order": "none"}, "notes_on_the_results": {"notes": ["The numbers that follow are only as calculated, and are too unsure to count as results. The response to a field didn't converge with the k-points of our usual mesh, and a run on a finer one gave no result.", "Electronic permittivity ε∞, with the ions held: 9.76 along a, 10.39 along b and 9.67 along c, with a mean of 9.94. Well below the gap and above the vibrations, the mean gives a refractive index of 3.152, and the birefringence is 0.113. Light that passes straight through the layers has indices of 3.110 and 3.223, which differ by 0.113.", "Born charges in e, as means over directions: Ge +2.79 (principal values +2.35, +2.99 and +3.04), S −2.79 (principal values −3.60, −3.04 and −1.75).", "Where the gap without exact exchange is narrow or closed, as it is here, HSE06's electronic permittivity can be far off."]}, "run_times": {"this_property": ["HSE06 single point (8 atoms, 60 k-points): 94 s on 16 vCPUs (Intel Xeon).", "HSE06 DFPT permittivity and Born charges with their ground state (8 atoms, 60 k-points): 26 min on 16 vCPUs (Intel Xeon).", "r²SCAN DFPT permittivity and Born charges with their ground state (8 atoms, 60 k-points): 70 s on 4 vCPUs (Intel Xeon).", "r²SCAN DFPT permittivity and Born charges with their ground state (8 atoms, 120 k-points, 288-point k-mesh for the field's response in a reduced basis): 4.6 min on 16 vCPUs (Intel Xeon).", "HSE06 DFPT permittivity and Born charges with their ground state, unfinished (8 atoms, 216 k-points): 5.0 h on 16 vCPUs (AMD EPYC).", "Together these used 89 vCPU-hours."]}}